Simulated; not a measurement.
{"formula": "Na5NiO2S", "space_group": "P4/mmm", "property": "altermagnetism and spin splitting", "method": {"name": "r²SCAN", "program": "dft", "known_error": "Its classing of a given order agreed with a second analysis for all 137 antiferromagnets in our tests, so it is as sure as the calculated order and structure."}, "notes": ["These values belong to the calculated collinear order, which may well not be the real one, and another order would have others.", "In the calculated order, spins are opposed in half of the Ni–Ni pairs at 4.54 Å and in all at 6.42 Å. The real crystal's pattern can be another.", "The remaining notes are on the crystal's structure and ground state.", "r²SCAN can choose the wrong magnetic order, or give one to a crystal that really has none."], "caution": "The crystal's structure or ground state is in some doubt; see the notes after the results.", "values": {"is_altermagnet": false, "largest_spin_moment_within_a_sphere_μB": 0.84}, "structure": {"cell": {"a": 4.539, "c": 8.017}, "sites": [["Na", "1a", 0, 0, 0], ["Na", "4i", 0, 0.5, 0.2447], ["Ni", "1b", 0, 0, 0.5], ["O", "2g", 0, 0, 0.2808], ["S", "1c", 0.5, 0.5, 0]], "relaxed_in": "r²SCAN", "starting_structure": "a measured one from the Crystallography Open Database"}, "ground_state": {"method": "r²SCAN", "program": "dft", "energy_above_hull_meV_per_atom": 19, "magnetic_order": "antiferromagnetic"}, "notes_on_the_results": {"notes": ["It isn't an altermagnet, since a translation takes one spin's atoms to the other's, which makes the two spins' bands the same at every k-point. None of the orders that were searched is one.", "The remaining notes are on the crystal's structure and ground state.", "In its magnetic order, a distortion shifts atoms by up to 0.03 Å, which is averaged out in the structure that is given.", "Without a U, the gap in r²SCAN of a compound with moments on an open d shell can be several times too narrow."]}}